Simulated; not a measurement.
{"formula": "Dy2O2(CN2)", "space_group": "P-3m1", "property": "band gap under pressure", "method": {"name": "r²SCAN, from cells of slightly less and more volume with the shape and atoms relaxed, at 0 K", "program": "our DFT code", "known_error": "In our tests of r²SCAN on nine mostly stiff crystals without moments, the gap's dE/d ln V was on average 1.0 eV from the measured one and its dE/dP 7 meV per GPa, though a soft crystal's error per GPa can be many times that; none of those tests used our PAW files with 4f in the core."}, "notes": ["With 4f held in the core, the band edges are those of the other electrons, and the real crystal may have a 4f level between them.", "The remaining notes are on the crystal's structure and ground state.", "Dy is calculated as trivalent, with its 4f electrons held in the core, so their moment and levels are left out. Its PAW file is pslibrary's, regenerated with an added f projector that was set by agreement with VASP.", "The gap in r²SCAN is usually too narrow, but the 4f levels that are left out, above all Pr's and Tb's, can really lie inside a wide gap, and make the real one narrower still."], "structure": {"cell": {"a": 3.705, "c": 8.156}, "sites": [["Dy", "2d", "1/3", "2/3", 0.3229], ["C", "1a", 0, 0, 0], ["O", "2d", "1/3", "2/3", 0.6026], ["N", "2c", 0, 0, 0.1504]], "relaxed_in": "r²SCAN", "starting_structure": "a calculated one from the Materials Project"}, "values": {"gap_slope_with_pressure_meV_per_GPa": 13.1, "gap_slope_with_log_volume_eV": -1.76, "least_direct_gap_slope_with_log_volume_eV": -1.96, "hydrostatic_bulk_modulus_GPa": 135}, "ground_state": {"method": "r²SCAN", "program": "our DFT code", "energy_above_hull_meV_per_atom": 0, "band_gap_eV": 4.34, "magnetic_order_without_4f_moments": "none"}, "notes_on_the_results": {"notes": ["With 2% less and more volume (steps of 0.02 in ln V), and the shape and atoms relaxed, the pressure changes by +2.81 and −2.57 GPa, which is a bulk modulus of 135 GPa. Each 1% of volume changes a by 0.37% and c by 0.25%.", "The r²SCAN gap changes by +35 meV when squeezed and by −36 meV when stretched, so dE/d ln V is −1.76 eV and dE/dP is 13.1 meV per GPa.", "The least direct gap changes by +39 meV when squeezed and by −40 meV when stretched, so its dE/d ln V is −1.96 eV and its dE/dP is 14.6 meV per GPa."]}, "run_times": {"this_property": ["Our DFT code, r²SCAN relaxation in a fixed cell, 5 runs (7 atoms, 500 k-points): from 13 s (3 steps) to 20 s (5 steps) on 4 vCPUs (AMD EPYC), summing to 83 s.", "Our DFT code, r²SCAN single point with band energies, 3 runs (7 atoms, 108 k-points, bands at 52 k-points): 7 to 9 s each on 4 vCPUs (AMD EPYC), summing to 25 s.", "Together these used 7.2 vCPU-minutes."]}}